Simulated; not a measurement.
{"formula": "MgHf2O5", "space_group": "Cmcm", "property": "point defect", "of": {"defect": "interstitial H"}, "method": {"name": "DD-RSH-CAM supercell at one k-point, with the atoms held where r²SCAN left them after a search in PBEsol, and corrected for its size", "program": "VASP 6.6.1, with our DFT code for the band gap and the permittivities, and pydefect 0.10.1 for the correction", "known_error": "Hydrogen's levels were 0.13 eV from measured ones on average in eight semiconductors, though in wide gaps it came out deep where a shallow state is also seen."}, "notes": ["Charges from +1 to −1 were calculated, in a supercell of 80 atoms whose images lie 10.3 Å apart. There, at one mean-value k-point, away from Γ, VASP relaxed eleven defect structures with PBEsol, and then, with r²SCAN, the best at each charge that the defect held. A relaxation stops, often at its first step in the second functional, once it is predicted to gain under 4 meV more in the first or 8 meV in the second, and that gain is counted. One that runs out of steps may have up to 50 meV left. The size correction (after Kumagai and Oba) uses a static permittivity of 11.0 to 13.0 by axis.", "VASP then ran DD-RSH-CAM on three of the defect's structures and on the perfect cell, with the atoms held. Those are the states that were stable in r²SCAN or might become so, and the hybrid hasn't tested any other charge. The valence-band top is the perfect cell's highest level, moved by r²SCAN's step from its k-point to the true top, and the gap of 8.1 eV is DD-RSH-CAM's by our DFT code. These values leave out spin–orbit coupling, which hardly changes the ground state's gap. DD-RSH-CAM's share of exact exchange falls from 100% at short range to 28% at long range, which is the inverse of the crystal's electronic permittivity, and is half way between at 0.3 Å. Where a band edge is made of d levels whose shell isn't full, DD-RSH-CAM's gap can be far too wide: by 1 to 3 eV in the monoxides from MnO to NiO (Liu et al., 2020, J. Phys.: Condens. Matter 32, 015502). In our tests it is 0.7 eV too wide in TiO₂, whose shell is empty, and in LiCoO₂, whose cobalt has no moment, it is 6.5 eV where HSE06 gives 4.2.", "Only its likeliest places were calculated, so a lower one may have been missed. Only the nearest neighbours are listed, so longer bonds may be left out.", "The remaining notes are on the crystal's structure and ground state.", "The gap in r²SCAN is typically 20 to 30% too narrow, by our tests."], "values": {"host_band_gap_eV": 8.06, "stable_charges": [1, -1], "transition_levels": [{"charges": "+1/-1", "above_valence_band_eV": 5.6, "below_conduction_band_eV": 2.47}]}, "structure": {"cell": {"a": 3.953, "b": 10.297, "c": 10.407}, "sites": [["Mg", "4c", 0, 0.1854, 0.25], ["Hf", "8f", 0, 0.1369, 0.5684], ["O", "4c", 0, 0.7717, 0.25], ["O", "8f", 0, 0.0491, 0.1136], ["O", "8f", 0, 0.3063, 0.0672]], "relaxed_in": "r²SCAN", "starting_structure": "a guess, made by putting other elements into another crystal's structure, and relaxing or resizing it with learned potentials"}, "ground_state": {"method": "r²SCAN", "program": "our DFT code", "energy_above_hull_meV_per_atom": 42, "magnetic_order": "none"}, "notes_on_the_results": {"notes": ["As the Fermi level rises through the gap, the defect's charge goes from +1 to −1. (+1/−1) lies 5.60 eV above the valence-band top and 2.47 eV below the conduction-band bottom. It takes more than one electron at once (negative U), and there the charge 0 lies 1.10 eV higher.", "Counting from the valence-band top, the study from r²SCAN's energies, in HSE06's gap of 6.5 eV, has (+1/−1) at 4.19 eV. That puts (+1/−1) 2.26 eV below HSE06's conduction-band bottom.", "At a charge of +1, it has 1 O at 0.99 Å. At a charge of −1, it has 2 Hf at 2.06 Å and 5 O at 2.26 to 2.50 Å."]}, "run_times": {"this_property": ["Our DFT code, r²SCAN DFPT permittivity and Born charges with their ground state (16 atoms, 48 k-points, further k-points of its own for the field's response): 12 s on 16 vCPUs (AMD EPYC).", "Our DFT code, RPA@r²SCAN dielectric matrix at one q-point with its ground state (16 atoms, 3 k-points, 884 empty bands, 150 eV screening cutoff): 17 s on 16 vCPUs (AMD EPYC).", "Our DFT code, DD-RSH-CAM single point (16 atoms, 24 k-points): 47 s on 16 vCPUs (AMD EPYC).", "Our DFT code, DD-RSH-CAM's screened stand-in single point with band energies (16 atoms, 24 k-points, bands at 2 k-points): 59 s on 16 vCPUs (AMD EPYC).", "Our DFT code, r²SCAN single point (16 atoms, 48 k-points): 11 s on 4 vCPUs (AMD EPYC).", "Our DFT code, HSE06 single point with band energies (16 atoms, 24 k-points, bands at 2 k-points): 48 s on 16 vCPUs (AMD EPYC).", "Our DFT code, r²SCAN single point with band energies (16 atoms, 96 k-points, bands at 4 k-points): 11 s on 4 vCPUs (AMD EPYC).", "Our DFT code, r²SCAN DFPT Γ-point phonons, permittivity and Born charges with their ground state (16 atoms, 48 k-points, further k-points of its own for the field's response): 34 s on 16 vCPUs (AMD EPYC).", "pydefect, finite-size charge corrections, 13 runs: 2 to 3 s each on 4 vCPUs (AMD EPYC), summing to 33 s.", "Its runs, timed or not, include those on the perfect crystal, and the semilocal search for the defect's structures."]}}